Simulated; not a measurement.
{"formula": "NaLi2Bi", "space_group": "Fm-3m", "property": "effective masses", "method": {"name": "r²SCAN without spin–orbit coupling or phonons, as the bare bands' conductivity masses, averaged over each edge's carriers at 300 K", "program": "The DFT code and BoltzTraP2 26.3.1", "known_error": "In our tests on two lead chalcogenides, of whose gaps spin–orbit coupling takes much, masses without it were about four times the measured ones or more."}, "notes": ["The distance to the next band is the least at one k-point, among the states within 0.1 eV of the edge.", "Spin–orbit coupling splits a degenerate valence top, and in our tests on nine cubic crystals made the holes' density-of-states mass 1.8 times lighter.", "The remaining notes are on the crystal's structure and ground state.", "The ground state's two gaps alone don't show whether spin–orbit coupling has inverted the bands.", "Without spin–orbit coupling, the gap in r²SCAN of a compound of Pb, Bi or Po can be far wider than the real one, as it is in PbTe and Bi₂Te₃.", "With spin–orbit coupling a gap in r²SCAN is usually too narrow, unless the bands are inverted, so it needn't be nearer the real one than the gap without."], "caution": "Some of these results are doubtful; see the notes after them.", "values": {"electron_mass_mₑ": 0.27, "electron_density_of_states_mass_mₑ": 0.6, "effective_density_of_conduction_states_at_300_K_per_cm3": 1.2e+19, "conduction_bottom_at": "X", "distance_to_the_next_conduction_band_eV": 1.85, "hole_mass_mₑ": 0.37, "hole_density_of_states_mass_mₑ": 1.4, "effective_density_of_valence_states_at_300_K_per_cm3": 4.2e+19, "valence_top_at": "Γ", "distance_to_the_next_valence_band_eV": 0.0}, "structure": {"cell": {"a": 6.958}, "sites": [["Na", "4a", 0, 0, 0], ["Li", "8c", 0.25, 0.25, 0.25], ["Bi", "4b", 0.5, 0.5, 0.5]], "relaxed_in": "r²SCAN", "starting_structure": "a calculated one from the Materials Project"}, "ground_state": {"method": "r²SCAN", "program": "dft", "energy_above_hull_meV_per_atom": 0, "magnetic_order": "none"}, "notes_on_the_results": {"notes": ["Spin–orbit coupling, which is left out, takes much of HSE06's gap, so the real masses may be far from these, and even several times lighter.", "Three bands meet at the valence top, to within 5 meV.", "Spin–orbit coupling may invert these bands, which would make these masses false."]}, "run_times": {"this_property": ["r²SCAN single point with band energies, 6 runs (4 atoms, 7×7×7 k-mesh): from 7 s (bands at 35 k-points) to 12 s (bands at 320 k-points) on 4 vCPUs (Intel Xeon), summing to 53 s.", "BoltzTraP2, band interpolation and Boltzmann transport (4 atoms, 4 bands, 529 irreducible k-points): 34 s on 4 vCPUs (AMD EPYC).", "Together these used 5.8 vCPU-minutes."]}}